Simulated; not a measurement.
{"formula": "Sr3AsP", "space_group": "C2/c", "property": "relaxed structure and formation energy", "method": {"name": "r²SCAN+rVV10", "program": "dft"}, "notes": ["A learned potential took the relaxation's first steps, and DFT finished it. No distortion of lower symmetry was looked for, except any that an order of spins or orbitals brings, so the crystal may be unstable against one.", "The hull is built from a list of measured and predicted phases of these elements, in the same method. Most of those were relaxed by a learned potential and then loosely by DFT, which in a few left the potential's cell as it was.", "A label such as Sr1 counts that element's sites, in the structure's order.", "The gap in r²SCAN+rVV10 is typically 20 to 30% too narrow, by our tests."], "values": {"formation_energy_eV_per_atom": -1.214, "energy_above_hull_meV_per_atom": 100, "cohesive_energy_eV_per_atom": 3.7, "band_gap_eV": 1.22, "gap_is_direct": true, "least_direct_gap_eV": 1.22, "density_g_per_cm3": 3.57, "volume_Å3_per_atom": 34.3, "magnetic_order": "none", "dimensions_of_bonding": 3, "is_polar": false, "nearest_neighbours_Å": {"Sr–P": 2.97, "Sr–As": 3.04}, "neighbours": {"Sr1": "1 P at 2.97 Å and 3 As (1 at 3.04, 1 at 3.07 and 1 at 3.18 Å) [SrPAs₃, with angles of 94 to 138°]", "Sr2": "2 P at 2.99 and 3.03 Å and 2 As at 3.08 and 3.34 Å [SrP₂As₂, with angles of 95 to 148°]", "Sr3": "3 P (1 at 2.99, 1 at 3.14 and 1 at 3.22 Å) and 1 As at 3.12 Å [SrP₃As, with angles of 88 to 130°]", "As1": "6 Sr (2 at 3.07, 2 at 3.08 and 2 at 3.34 Å)", "As2": "6 Sr (2 at 3.04, 2 at 3.12 and 2 at 3.18 Å)", "P": "6 Sr at 2.97 to 3.22 Å"}, "shortest_distances_of_other_pairs_Å": {"Sr–Sr": 3.56}, "lowest_mixture_of_other_formulas": [{"formula": "Sr3As2", "space_group": "Pnma", "share_of_atoms": 0.5, "formation_energy_eV_per_atom": -1.357, "structure_is_by_analogy": true}, {"formula": "Sr3P2", "space_group": "I-42d", "share_of_atoms": 0.5, "formation_energy_eV_per_atom": -1.271, "structure_is_from": "the Materials Project"}], "energy_above_that_mixture_meV_per_atom": 100}, "structure": {"cell": {"a": 15.73, "b": 11.02, "c": 7.953, "beta": 95.75}, "sites": [["Sr", "8f", 0.0847, 0.1326, 0.1087], ["Sr", "8f", 0.1183, 0.4644, 0.9579], ["Sr", "8f", 0.179, 0.1613, 0.6311], ["As", "4e", 0, 0.3564, 0.25], ["As", "4e", 0, 0.8964, 0.25], ["P", "8f", 0.2453, 0.4115, 0.7048]], "relaxed_in": "r²SCAN+rVV10", "before_relaxation": {"source": "a calculated one from the Alexandria database", "space_group": "C2/c", "cell": {"a": 15.831, "b": 11.178, "c": 7.99, "beta": 95.41}, "sites": [["Sr", "8f", 0.0855, 0.1343, 0.108], ["Sr", "8f", 0.1194, 0.468, 0.9599], ["Sr", "8f", 0.1794, 0.1606, 0.6328], ["As", "4e", 0, 0.3568, 0.25], ["As", "4e", 0, 0.9013, 0.25], ["P", "8f", 0.2452, 0.4097, 0.7058]]}}, "notes_on_the_results": {"notes": ["Through its 3 As and 1 P, Sr1 shares edges with 3 Sr, and corners with 14 Sr (Sr–As/P–Sr 75 to 168°). Through its 2 As and 2 P, Sr2 shares edges with 4 Sr, and corners with 12 Sr (Sr–As/P–Sr 75 to 161°). Through its 1 As and 3 P, Sr3 shares edges with 3 Sr, and corners with 14 Sr (Sr–As/P–Sr 86 to 167°).", "The formation energy is relative to fcc Sr (ferromagnetic in r²SCAN+rVV10, unlike the real metal; the moments lower that metal by about 8 meV per Sr atom), grey As and black P (measured enthalpies usually start from red P or else from white P, which lies higher).", "Another structure of this formula, one from Alexandria in space group P2_1/c, lies 70 meV per atom below the crystal. That structure has a formation energy of −1.284 eV per atom and 31.5 Å³ per atom, and is listed with 20 atoms in its primitive cell. On its own mesh of k-points, that structure's gap is 0.9 eV in r²SCAN+rVV10 (a full calculation, which looks between those k-points, may find it up to 1 eV narrower, or closed).", "No moments survive from a start with parallel spins.", "The band gap is direct, at Γ."], "on_the_method": {"known_error": "On compounds with a large volume per atom in our tests, it missed measured formation enthalpies by 0.06 eV per atom and volumes by 1.7% on average. Its competing phases and elements may have used any of our builds. Put on one zero, their energies agreed within 0.13 meV per atom in nine of ten, but about one magnetic run in fifty ended in another state."}}, "run_times": {"relaxation_and_ground_state": ["The learned potential PET-MAD, first guess at the structure, which DFT may not use (20 atoms): 11 s on 4 vCPUs (AMD EPYC).", "r²SCAN+rVV10 single point, 2 runs (20 atoms): 7 s (18 k-points, spin-polarised) and 13 s (60 k-points) on 16 vCPUs.", "r²SCAN+rVV10 relaxation (20 atoms, 18 k-points, 6 steps): 11 s on 16 vCPUs (AMD EPYC).", "r²SCAN+rVV10 single point with band energies, 2 runs (20 atoms, 18 k-points): 15 s (bands at 42 k-points) and 19 s (bands at 5 k-points) on 16 vCPUs.", "Together these used 18 vCPU-minutes."]}}